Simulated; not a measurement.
{"formula": "Zn3BeSe4", "space_group": "P-43m", "property": "spin–orbit splittings at the band edges", "method": {"name": "r²SCAN with spin–orbit coupling", "program": "dft", "known_error": "In our tests on 11 semiconductors with no atom heavier than tellurium, r²SCAN's split-off energies were typically 5% under the measured ones (in Carrier and Wei, arXiv:cond-mat/0403409), while its gaps are usually too narrow, and its spin splittings have had only one test against measurement (Sakano et al., arXiv:1205.3005)."}, "notes": ["The bands, and so the gap, were made self-consistent with spin–orbit coupling, with no atom moved.", "The remaining notes are on the crystal's structure and ground state.", "The gap in r²SCAN is typically 20 to 30% too narrow, by our tests."], "values": {"r²SCAN_gap_without_the_coupling_eV": 2.48, "r²SCAN_gap_with_the_coupling_eV": 2.35, "valence_top_at": "Γ", "conduction_bottom_at": "Γ", "valence_split_off_energy_eV": 0.38, "valence_spin_splitting_meV": 0, "conduction_spin_splitting_meV": 0, "conduction_spin_splitting_coefficient_α_eV_Å": "under 0.05"}, "structure": {"cell": {"a": 5.54}, "sites": [["Zn", "3c", 0, 0.5, 0.5], ["Be", "1a", 0, 0, 0], ["Se", "4e", 0.2367, 0.2367, 0.2367]], "relaxed_in": "r²SCAN", "starting_structure": "a calculated one, made by putting other elements into a structure from the Materials Project or the Crystallography Open Database and relaxing it with the learned potential PET-OMat"}, "ground_state": {"method": "r²SCAN", "program": "dft", "energy_above_hull_meV_per_atom": 17, "magnetic_order": "none"}, "notes_on_the_results": {"notes": ["Without the coupling, the valence edge at Γ is a threefold level. With it, the edge there is fourfold, counting spins, and a twofold level lies 380 meV lower, which is the split-off energy.", "Without the coupling, the conduction edge isn't a threefold level that lies clear of the other bands, so it gets no split-off energy.", "Spins at the valence edge: the band's two branches lie within 1 meV of each other. At Γ the level is fourfold, or nearly, so no one linear coefficient describes it.", "Spins at the conduction edge: the band's two branches lie within 1 meV of each other. Near Γ they have no splitting that is linear in k, or one with a coefficient under 0.05 eV Å."]}, "run_times": {"this_property": ["r²SCAN+SOC single point with band energies (8 atoms, 54 k-points, with a search for the band edges over many further k-points): 16 s on 16 vCPUs (AMD EPYC)."]}}